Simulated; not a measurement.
{"formula": "Ra(AsF6)2", "space_group": "P1", "property": "band gap", "method": {"name": "HSE06, without phonons or spin–orbit coupling, but for the values that name the coupling", "program": "dft"}, "notes": ["The change that spin–orbit coupling makes to the gap is from HSE06 made self-consistent with it.", "Coordinates of k are in the reciprocal axes of the conventional cell.", "The remaining notes are on the crystal's structure and ground state.", "Nearly all the compounds of Ra from which the hull is built are copies of like elements' compounds, so a missing competing phase is likelier than usual."], "structure": {"cell": {"a": 5.051, "b": 5.407, "c": 9.507, "alpha": 76.57, "beta": 75.61, "gamma": 62.06}, "sites": [["Ra", "1a", 0, 0, 0], ["As", "1a", 0.3068, 0.3102, 0.266], ["As", "1a", 0.3051, 0.454, 0.732], ["F", "1a", 0.0281, 0.5313, 0.8989], ["F", "1a", 0.067, 0.7616, 0.6452], ["F", "1a", 0.1319, 0.2626, 0.7036], ["F", "1a", 0.1659, 0.1374, 0.4118], ["F", "1a", 0.2438, 0.5794, 0.3524], ["F", "1a", 0.3839, 1.0522, 0.153], ["F", "1a", 0.4616, 0.4767, 0.0997], ["F", "1a", 0.4652, 0.6278, 0.7929], ["F", "1a", 0.5226, 0.1416, 0.8455], ["F", "1a", 0.5831, 0.3602, 0.5862], ["F", "1a", 0.6787, 0.1126, 0.2967], ["F", "1a", 0.9583, 0.5076, 0.2026]], "relaxed_in": "r²SCAN+rVV10", "starting_structure": "a guess, made by putting other elements into another crystal's structure, with its cell estimated from like compounds, by learned potentials and a fit to DFT's volumes"}, "values": {"band_gap_eV": 8.01, "gap_type": "indirect, but nearly direct", "valence_top_at": "zone-boundary point k = (0, 0.5, 0.5)", "conduction_bottom_at": "Γ", "least_direct_gap_eV": 8.04, "least_direct_gap_at": "Γ", "band_gap_with_spin_orbit_eV": 8.01, "least_direct_gap_with_spin_orbit_eV": 8.03}, "ground_state": {"method": "r²SCAN+rVV10", "program": "dft", "energy_above_hull_meV_per_atom": 0, "band_gap_eV": 6.38, "band_gap_with_spin_orbit_eV": 6.38, "magnetic_order": "none"}, "notes_on_the_results": {"on_the_method": {"known_error": "In our tests on 19 halides to which it gave over 6 eV, HSE06 was 2 eV narrower than the measured gap on average."}}, "run_times": {"this_property": ["HSE06 single point with band energies, 2 runs (15 atoms): 12 s (18 k-points, bands at 2 k-points) and 14 s (24 k-points, bands at 5 k-points) on 16 vCPUs (AMD EPYC).", "HSE06+SOC single point with band energies (15 atoms, 18 k-points, bands at 2 k-points): 4.0 min on 32 vCPUs (AMD EPYC).", "Together these used 2.2 vCPU-hours."]}}